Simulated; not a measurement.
{"formula": "Bi2Ti4O11", "space_group": "C2/m", "property": "spin–orbit splittings at the band edges", "method": {"name": "r²SCAN with spin–orbit coupling", "program": "dft", "known_error": "In our tests on 11 semiconductors with no atom heavier than tellurium, r²SCAN's split-off energies were typically 5% under the measured ones (in Carrier and Wei, arXiv:cond-mat/0403409), while its gaps are usually too narrow, and its spin splittings have had only one test against measurement (Sakano et al., arXiv:1205.3005)."}, "notes": ["The bands, and so the gap, were made self-consistent with spin–orbit coupling, with no atom moved.", "The crystal has an inversion, which with time reversal keeps every level twofold, so no band's spins are split.", "Coordinates of k are in the reciprocal axes of the conventional cell."], "structure": {"cell": {"a": 14.723, "b": 3.777, "c": 10.164, "beta": 132.79}, "sites": [["Bi", "4i", 0.3898, 0, 0.1404], ["Ti", "4i", 0.1191, 0, 0.5331], ["Ti", "4i", 0.1618, 0, 0.2183], ["O", "2a", 0, 0, 0], ["O", "4i", 0.0633, 0, 0.6683], ["O", "4i", 0.1255, 0, 0.3551], ["O", "4i", 0.2094, 0, 0.0501], ["O", "4i", 0.2994, 0, 0.7601], ["O", "4i", 0.3547, 0, 0.4291]], "relaxed_in": "r²SCAN", "starting_structure": "a calculated one from the Materials Project"}, "values": {"r²SCAN_gap_without_the_coupling_eV": 2.5, "r²SCAN_gap_with_the_coupling_eV": 2.5, "valence_top_at": "zone-boundary point k = (0.5, 0.5, 0)", "conduction_bottom_at": "zone-boundary point k = (0, 0, 0.5)", "valence_spin_splitting_meV": 0, "valence_spin_splitting_coefficient_α_eV_Å": 0, "conduction_spin_splitting_meV": 0, "conduction_spin_splitting_coefficient_α_eV_Å": 0}, "measured": ["Measured on Bi2Ti4O11 (monoclinic, C2/c): optical gap 3.24 eV (powder, UV-Vis diffuse reflectance)."], "ground_state": {"method": "r²SCAN", "program": "dft", "energy_above_hull_meV_per_atom": 0, "magnetic_order": "none"}, "notes_on_the_results": {"notes": ["Without the coupling, neither edge is a threefold level that lies clear of the other bands, so no split-off energy is given.", "The remaining notes are on the crystal's structure and ground state.", "Without spin–orbit coupling, a wide gap in r²SCAN of an oxide of Bi is typically within about 10% of the measured edge of absorption."]}, "run_times": {"this_property": ["r²SCAN+SOC single point with band energies (17 atoms, 48 k-points, with a search for the band edges): 5.2 min on 16 vCPUs (AMD EPYC)."]}}